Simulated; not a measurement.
{"formula": "Y4Ta2Si3C3", "space_group": "C2/c", "property": "orbital make-up of the electronic states", "method": {"name": "r²SCAN, with Löwdin's projections of the states", "program": "our DFT code", "known_error": "In our tests on 61 crystals, our DFT code and VASP agreed within 0.05 eV on a centre and 1 point on a share nine times in ten, but another choice of orbitals often changes a share by 10 to 60% of itself, and typically moves a centre by 0.1 eV, or by 0.3 for an early metal's d and 0.7 for a metal's p."}, "notes": ["Our DFT code projects the states on free atoms' orbitals, made orthogonal by Löwdin's method, and our own script averages over energy, so counts and shares are approximate.", "A shell's centre is the mean energy of the middle 80% of its filled states, over all its element's atoms, and its marks are the means around their 10% and 90% points. Its count includes its share of the bonds, so a formally empty shell has one too.", "Energies are from the Fermi level, and states are counted down to −17 eV. A shell may have gaps between its marks, so its centre is a mean and needn't be a level. Weight in a distant band can pull a mark far out, and the centre too.", "Densities of states are of both spins, and are converged to about 5%, except beside narrow peaks and in dips. Those at the Fermi level are averaged over about 0.1 eV, so beside a steep edge they take in its tail.", "The rest of the states lies in shells that aren't named, such as most elements' outer s, or in no orbital, as between the atoms. Most metals' empty p shells aren't projected on, so their neighbours' counts and shares take in part of that weight.", "The d shell of Y is wide enough to take in part of the neighbours' states, so its weight in the filled states and at the Fermi level can be too high.", "These states are calculated without spin–orbit coupling, which would split Ta 5d."], "structure": {"cell": {"a": 10.295, "b": 5.988, "c": 14.087, "beta": 104.82}, "sites": [["Y", "8f", 0.1193, 0.0737, 0.1052], ["Y", "8f", 0.2083, 0.0896, 0.3949], ["Ta", "8f", 0.0624, 0.4112, 0.9234], ["Si", "4e", 0, 0.8225, 0.25], ["Si", "8f", 0.1192, 0.4679, 0.2479], ["C", "4c", 0.25, 0.25, 0], ["C", "8f", 0.0747, 0.2764, 0.5003]], "relaxed_in": "r²SCAN", "starting_structure": "a calculated one from the Open Quantum Materials Database"}, "values": {"filled_shells": {"Y 4d": {"electrons_per_atom": 2.0, "centre_eV": null, "lower_mark_eV": null, "upper_mark_eV": -0.3}, "Ta 5d": {"electrons_per_atom": 3.8, "centre_eV": null, "lower_mark_eV": null, "upper_mark_eV": -0.7}, "Si 3p": {"electrons_per_atom": 2.9, "centre_eV": -3.22, "lower_mark_eV": null, "upper_mark_eV": -1.3}, "C 2p": {"electrons_per_atom": 3.3, "centre_eV": -3.05, "lower_mark_eV": -4.5, "upper_mark_eV": -1.8}}, "states_at_the_fermi_level_per_eV_per_atom": 0.38, "mean_states_per_eV_per_atom_in_ranges_from_the_fermi_level": {"−1.5 to 0 eV": 0.26, "−0.3 to 0 eV": 0.48, "0 to 0.3 eV": 0.33, "0 to 1.5 eV": 0.41}, "shares_at_the_fermi_level_percent": {"Y 4d": 45, "Ta 5d": 27, "Si 3p": 14, "C 2p": 7, "the rest": 7}, "states_at_the_fermi_level_per_eV_per_atom_of_its_element": {"Y 4d": 0.51, "Ta 5d": 0.61, "Si 3p": 0.21, "C 2p": 0.098}}, "ground_state": {"method": "r²SCAN", "program": "our DFT code", "energy_above_hull_meV_per_atom": 95, "magnetic_order": "none"}, "notes_on_the_results": {"notes": ["Part of Y 4d lies far down, among the s bands, which pull its lower mark down to −8.5 eV, and can pull its centre too, which comes out at −2.81 eV, so neither is given as a value.", "Part of Ta 5d lies far down, among the s bands, which pull its lower mark down to −8.4 eV, and can pull its centre too, which comes out at −3.29 eV, so neither is given as a value.", "Part of Si 3p lies far down, among the s bands, which pull its lower mark down to −7.3 eV, so that isn't given as a value.", "Within 1.5 eV of the Fermi level the density of states, per eV and atom and averaged over about 0.1 eV, is highest (0.63) at the lower end of that range. Within 1.5 eV of the Fermi level it is lowest (0.008) at −1.15 eV."]}, "run_times": {"this_property": ["Our DFT code, r²SCAN single point with density of states (24 atoms, 7×7×7 k-mesh, 13×13×13 k-mesh for the density of states): 8.7 min on 16 vCPUs (AMD EPYC)."]}}